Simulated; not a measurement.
{"formula": "La8MgNi2Al", "space_group": "Imm2", "property": "electric field gradients and quadrupole couplings", "method": {"name": "r²SCAN", "program": "our DFT code", "known_error": "In our tests on 74 crystals, none a known magnet or with a U, 83 quadrupole couplings lay typically 10% from the measured ones, but small ones can be far off, and in four salts with nearly degenerate d orbitals Fe's Mössbauer splittings were mostly 1.6 to 3 times too large."}, "notes": ["The gradients are for atoms at rest. Vzz is the tensor's principal value of largest size. A coupling is the size of eQVzz/h, for the isotope's tabulated quadrupole moment Q (Stone, IAEA, INDC(NDS)-0833, 2021). A site's number counts its element's sites in the structure's order.", "The gradients are those of the magnetic state, whose order, uneven filling of the orbitals or slight distortion can give a site a gradient or an asymmetry that the structure's symmetry forbids. Where it makes a site's atoms differ, the largest is given. An NQR line leaves out the hyperfine field of that order, which would split it."], "caution": "Some of these results are doubtful; see the notes after them.", "structure": {"cell": {"a": 10.012, "b": 10.009, "c": 14.123}, "sites": [["La", "2a", 0, 0, 0], ["La", "2a", 0, 0, 0.3757], ["La", "2b", 0, 0.5, 0.1249], ["La", "2b", 0, 0.5, 0.7381], ["La", "4c", 0.193, 0, 0.7861], ["La", "4d", 0, 0.1957, 0.5934], ["La", "8e", 0.1895, 0.1835, 0.1827], ["La", "8e", 0.1937, 0.3065, 0.9367], ["Mg", "4d", 0, 0.3498, 0.3665], ["Ni", "4c", 0.218, 0, 0.5797], ["Ni", "4d", 0, 0.2147, 0.7975], ["Al", "4c", 0.35, 0, 0.0173]], "relaxed_in": "r²SCAN", "starting_structure": "a guess, made by putting other elements into another crystal's structure, and relaxing or resizing it with learned potentials"}, "values": {"sites": {"La1": {"Vzz_1e21_V_per_m2": -5.53, "asymmetry": 0.46, "isotope": "139La", "quadrupole_coupling_size_MHz": 27.6, "highest_NQR_line_MHz": 5.78}, "La2": {"Vzz_1e21_V_per_m2": -3.24, "asymmetry": 0.47, "isotope": "139La", "quadrupole_coupling_size_MHz": 16.1, "highest_NQR_line_MHz": 3.38}, "La3": {"Vzz_1e21_V_per_m2": -5.13, "asymmetry": 0.8, "isotope": "139La", "quadrupole_coupling_size_MHz": 25.6, "highest_NQR_line_MHz": 5.1}, "La4": {"Vzz_1e21_V_per_m2": 4.82, "asymmetry": 0.63, "isotope": "139La", "quadrupole_coupling_size_MHz": 24.0, "highest_NQR_line_MHz": 4.93}, "La5": {"Vzz_1e21_V_per_m2": -7.87, "asymmetry": 0.13, "isotope": "139La", "quadrupole_coupling_size_MHz": 39.2, "highest_NQR_line_MHz": 8.39}, "La6": {"Vzz_1e21_V_per_m2": -9.44, "asymmetry": 0.23, "isotope": "139La", "quadrupole_coupling_size_MHz": 47.0, "highest_NQR_line_MHz": 10.0}, "La7": {"Vzz_1e21_V_per_m2": -6.03, "asymmetry": 0.2, "isotope": "139La", "quadrupole_coupling_size_MHz": 30.0, "highest_NQR_line_MHz": 6.41}, "La8": {"Vzz_1e21_V_per_m2": 5.33, "asymmetry": 0.52, "isotope": "139La", "quadrupole_coupling_size_MHz": 26.5, "highest_NQR_line_MHz": 5.53}, "Mg": {"Vzz_1e21_V_per_m2": -0.27, "asymmetry": 0.65, "isotope": "25Mg", "quadrupole_coupling_size_MHz": 1.3, "highest_NQR_line_MHz": 0.364}, "Ni1": {"Vzz_1e21_V_per_m2": 6.93, "asymmetry": 0.12, "isotope": "61Ni", "quadrupole_coupling_size_MHz": 27.2, "highest_NQR_line_MHz": 13.6}, "Ni2": {"Vzz_1e21_V_per_m2": 6.89, "asymmetry": 0.2, "isotope": "61Ni", "quadrupole_coupling_size_MHz": 27.0, "highest_NQR_line_MHz": 13.6}, "Al": {"Vzz_1e21_V_per_m2": 0.53, "asymmetry": 0.44, "Vzz_axis": "along a (towards a neighbouring Al)", "isotope": "27Al", "quadrupole_coupling_size_MHz": 1.88, "highest_NQR_line_MHz": 0.545}}}, "ground_state": {"method": "r²SCAN", "program": "our DFT code", "energy_above_hull_meV_per_atom": 16, "magnetic_order": "ferromagnetic", "kind_of_order_is_decided_in_this_method": false}, "notes_on_the_results": {"notes": ["By Löwdin's projections, Al's p orbital along the axis of Vzz holds 0.78 electrons, and the two across it 0.87 each on average. These counts move charge from anions to cations, so they compare only between sites with like neighbours, and to about 0.03 electron. In our tests an imbalance of under 0.2 electron followed the gradient poorly.", "The gradient at Ni1 and Ni2 is less sure than the known error says. In our repeats of gradients over 0.3 × 10²¹ V/m² that passed our other checks, our DFT code's and VASP's sizes differed by over a quarter at 17 of 48 sites of Ni and 12 of 44 of Ir, against 4% of all others.", "At La1, La2, La3, La4, La5, La6, La7, La8, Mg, Ni1 and Ni2, a coarser mesh of k-points may change the gradient by up to a quarter, or by 0.04 × 10²¹ V/m² where it is small.", "Where the asymmetry is near 1, Vzz's sign and axis say little.", "The remaining notes are on the crystal's structure and ground state.", "The magnetic order is undecided, since the lowest states are too close to rank with confidence. DFT often gives a metal weak moments that the real one lacks, so this one's may not be real."]}, "run_times": {"this_property": ["Our DFT code, r²SCAN single point with electric field gradients, 2 runs (24 atoms, spin-polarised): 6.9 min (5×5×5 k-mesh) and 12 min (300 k-points) on 16 vCPUs (Intel Xeon).", "Our DFT code, r²SCAN single point (24 atoms, 5×5×5 k-mesh, spin-polarised): 9.9 min on 16 vCPUs (Intel Xeon).", "Together these used 7.6 vCPU-hours."]}}